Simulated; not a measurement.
{"formula": "Mn2IrS6", "space_group": "P-1", "property": "relaxed structure and formation energy", "method": {"name": "r²SCAN+rVV10", "program": "dft", "known_error": "On layered crystals in our tests, it missed measured formation enthalpies by 0.08 eV per atom and volumes by 1.9% on average. Its competing phases and elements may have used any of our builds. Put on one zero, their energies agreed within 0.13 meV per atom in nine of ten, but about one magnetic run in fifty ended in another state."}, "notes": ["A learned potential took the relaxation's first steps, and DFT finished it. No distortion of lower symmetry was looked for, except any that an order of spins or orbitals brings, so the crystal may be unstable against one.", "The values with spin–orbit coupling rest on a further run, with no atom moved and the spins started along c. All the others leave it out.", "The hull is built from a list of measured and predicted phases of these elements, in the same method. Most of those were relaxed by a learned potential and then loosely by DFT, which in a few left the potential's cell as it was.", "In our tests the cohesive energies of 22 transition metals missed by 0.4 eV per atom on average, and a compound carries its elements' errors in proportion.", "A label such as Mn1 counts that element's sites, in the structure's order.", "Our list of phases has no other structure of this formula, so none was compared.", "Its gap is called direct or indirect in the zone of the magnetic cell, which is twice as large as the crystal's primitive cell and folds its bands.", "r²SCAN+rVV10 can choose the wrong magnetic order, or give one to a crystal that really has none."], "caution": "Some of these results are doubtful; see the notes after them.", "values": {"formation_energy_eV_per_atom": -0.646, "energy_above_hull_meV_per_atom": 64, "cohesive_energy_eV_per_atom": 4.31, "band_gap_eV": 0.22, "gap_is_direct": true, "least_direct_gap_eV": 0.22, "density_g_per_cm3": 4.91, "volume_Å3_per_atom": 18.56, "magnetic_order": "antiferromagnetic", "kind_of_order_is_decided_in_this_method": true, "net_moment_μB_per_formula_unit": 0.0, "formation_energy_with_spin_orbit_eV_per_atom": -0.647, "band_gap_with_spin_orbit_eV": 0.18, "dimensions_of_bonding": 2, "is_polar": false, "nearest_neighbours_Å": {"Mn–S": 2.3, "Ir–S": 2.33}, "neighbours": {"Mn1 and Mn2": "6 S at 2.30 to 2.36 Å [MnS₆ octahedron, angles 85 to 95°]", "Ir": "6 S at 2.33 to 2.41 Å and 1 Ir at 2.83 Å [IrS₆ octahedron, angles 79 to 105°]", "S1": "1 Mn at 2.36 Å and 2 Ir at 2.40 Å", "S2 and S6": "2 Mn at 2.31 to 2.34 Å and 1 Ir at 2.39 to 2.41 Å", "S3 and S5": "3 Mn at 2.30 to 2.34 Å", "S4": "2 Ir at 2.33 Å and 1 Mn at 2.36 Å"}, "shortest_distances_of_other_pairs_Å": {"Mn–Mn": 3.14, "Mn–Ir": 3.36}, "lowest_mixture_of_other_formulas": [{"formula": "MnS2", "space_group": "P-3m1", "share_of_atoms": 0.667, "formation_energy_eV_per_atom": -0.8, "structure_is_by_analogy": true}, {"formula": "IrS2", "space_group": "Pnma", "share_of_atoms": 0.333, "formation_energy_eV_per_atom": -0.531, "structure_is_from": "the Materials Project"}], "energy_above_that_mixture_meV_per_atom": 64}, "structure": {"cell": {"a": 6.533, "b": 7.678, "c": 7.791, "alpha": 97.86, "beta": 102.36, "gamma": 115.08}, "sites": [["Mn", "2i", 0.234, 0.1549, 0.1531], ["Mn", "2i", 0.2485, 0.8302, 0.8364], ["Ir", "2i", 0.2822, 0.4987, 0.4991], ["S", "2i", 0.116, 0.7234, 0.5156], ["S", "2i", 0.1269, 0.4064, 0.1723], ["S", "2i", 0.1281, 0.0759, 0.8365], ["S", "2i", 0.3597, 0.2288, 0.4737], ["S", "2i", 0.378, 0.9244, 0.1532], ["S", "2i", 0.391, 0.5975, 0.8235]], "relaxed_in": "r²SCAN+rVV10", "before_relaxation": {"source": "a calculated one from the Alexandria database", "space_group": "C2/m", "cell": {"a": 15.772, "b": 3.433, "c": 7.211, "beta": 110.82}, "sites": [["Mn", "4i", 0.3323, 0, 0.6701], ["Ir", "2a", 0, 0, 0], ["S", "4i", 0.1618, 0, 0.1035], ["S", "4i", 0.1734, 0, 0.5557], ["S", "4i", 0.4896, 0, 0.7649]]}}, "notes_on_the_results": {"notes": ["The crystal's relaxation began in space group C2/m with 9 atoms in the primitive cell, and didn't keep that symmetry.", "Through its 6 S, each Mn shares edges with 4 Mn and 2 Ir. Through its 6 S, Ir shares edges with 4 Mn and 2 Ir.", "The strongest bonds, judged by their lengths, form layers, and the shortest contact between those is S–S at 3.59 Å.", "The formation energy is relative to antiferromagnetic δ-Mn (lower in r²SCAN+rVV10 than its usual form), fcc Ir and orthorhombic S₈.", "Against the structure on which the magnetic orders were first compared, the lowest one's relaxation shifts atoms by up to 0.22 Å.", "Spin–orbit coupling changes the gap by at most a third, and on average narrows the direct gaps by under a third of the least one, so the bands are taken not to be inverted by it. Its band edges weren't searched for again with spin–orbit coupling, so its gap with that may be too wide.", "Calculated moments can open a gap as narrow as this crystal's in one that is really a metal, as r²SCAN's do in TaSe₂, though a real gap may also be wider."]}, "run_times": {"relaxation_and_ground_state": ["The learned potential PET-OMat, first guess at the structure, which DFT may not use (9 atoms): 12 s on 4 vCPUs (AMD EPYC).", "r²SCAN+rVV10 single point (9 atoms, 60 k-points, spin-polarised): 11 s on 4 vCPUs (AMD EPYC).", "r²SCAN+rVV10 single point, 35 runs (light settings): from 7 s (9 atoms, 288 k-points) to 58 s (36 atoms, 96 k-points, spin-polarised) on 16 vCPUs, summing to 11 min.", "r²SCAN+rVV10 relaxation, 17 runs (spin-polarised): from 19 s (9 atoms, 240 k-points, 7 steps) to 4.5 min (36 atoms, 75 k-points, 11 steps) on 16 vCPUs (AMD EPYC), summing to 21 min.", "r²SCAN+rVV10 single point with band energies, 3 runs (36 atoms, spin-polarised): from 25 s (24 k-points, bands at 12 k-points) to 4.6 min (160 k-points, bands at 144 k-points) on 16 vCPUs, summing to 6.6 min.", "r²SCAN+rVV10+SOC single point with band energies (36 atoms, 24 k-points, bands at 12 k-points): 80 s on 16 vCPUs (AMD EPYC).", "Together these used 11 vCPU-hours."]}}